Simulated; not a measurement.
{"formula": "Sc3Rh4Sb", "space_group": "R-3m", "property": "Bader charges", "method": {"name": "r²SCAN, with Bader's analysis of the density", "program": "our DFT code", "known_error": "In our tests on over 100 crystals, our DFT code's and VASP's mean charges of an element differed by 0.01 e in the median, and by about 0.3 e at most, in perchlorates, where our DFT code's match a calculation with all the electrons."}, "notes": ["Sites are numbered by element in the order of the structure's list, and are given only where an element's atoms differ by 0.05 e or more.", "A Bader charge is not an oxidation state: in a salt it's usually smaller, and in an alloy it also counts how the atoms share the space.", "Our own script averages the atoms' charges, and gives any maximum of the density on a bond between two like atoms of a non-metal or metalloid to those atoms.", "Electrons between the atoms, as in an electride, count as an atom's unless the density has a maximum there.", "The values leave out spin–orbit coupling."], "values": {"mean_charges_e": {"Sc": 1.58, "Rh": -1.19, "Sb": 0.0}, "charges_of_unlike_sites_e": {"Rh1": -1.08, "Rh2": -1.29}, "mean_basin_volumes_Å3": {"Sc": 9.9, "Rh": 20.7, "Sb": 19.8}}, "structure": {"cell": {"a": 4.524, "c": 22.418}, "sites": [["Sc", "3a", 0, 0, 0], ["Sc", "6c", 0, 0, 0.2485], ["Rh", "6c", 0, 0, 0.1209], ["Rh", "6c", 0, 0, 0.3744], ["Sb", "3b", 0, 0, 0.5]], "relaxed_in": "r²SCAN", "starting_structure": "a calculated one from the Alexandria database"}, "ground_state": {"method": "r²SCAN", "program": "our DFT code", "energy_above_hull_meV_per_atom": 43, "magnetic_order": "none"}, "run_times": {"this_property": ["Our DFT code, r²SCAN single point with Bader charges (8 atoms, 864 k-points): 25 s on 4 vCPUs (AMD EPYC)."]}}